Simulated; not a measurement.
{"formula": "Ag2InGaTe4", "space_group": "I-4", "property": "point defect", "of": {"defect": "Sn on In's site"}, "method": {"name": "DD-RSH-CAM supercell at one k-point, with the atoms held where r²SCAN+rVV10 left them after a search in PBEsol, and corrected for its size", "program": "VASP 6.6.1, with our DFT code for the band gap and the permittivities, and pydefect 0.10.1 for the correction", "known_error": "Seventeen donors' levels were 0.19 eV from measured ones on average, but the six deeper than 0.1 eV were 0.4 off and the worst 1.7."}, "notes": ["Charges from +1 to −1 were calculated, in a supercell of 48 atoms whose images lie 11.9 Å apart. There, at one mean-value k-point, away from Γ, VASP relaxed ten defect structures with PBEsol, and then, with r²SCAN+rVV10, the best at each charge that the defect held. A relaxation stops, often at its first step in the second functional, once it is predicted to gain under 4 meV more in the first or 8 meV in the second, and that gain is counted. One that runs out of steps may have up to 50 meV left. The size correction (after Kumagai and Oba) uses a static permittivity of 11.9 to 12.5 by axis.", "Only the nearest neighbours are listed, so longer bonds may be left out.", "The remaining notes are on the crystal's structure and ground state.", "r²SCAN+rVV10 puts Cu's and Ag's filled d levels too high, so such a compound's gap is typically 0.6 to 1.1 eV too narrow, and can close.", "With spin–orbit coupling a gap in r²SCAN+rVV10 is usually too narrow, so it needn't be nearer the real one than the gap without."], "caution": "Some of these results are doubtful; see the notes after them.", "structure": {"cell": {"a": 6.398, "c": 12.418}, "sites": [["Ag", "2a", 0, 0, 0], ["Ag", "2c", 0, 0.5, 0.25], ["In", "2b", 0, 0, 0.5], ["Ga", "2d", 0, 0.5, 0.75], ["Te", "8g", 0.2373, 0.2573, 0.8697]], "relaxed_in": "r²SCAN+rVV10", "starting_structure": "a calculated one from the Materials Project"}, "values": {"host_band_gap_eV": 1.41, "stable_charges": [1, 0, -1], "transition_levels": [{"charges": "+1/0", "above_valence_band_eV": 1.05, "below_conduction_band_eV": 0.36}, {"charges": "0/-1", "above_valence_band_eV": 1.34, "below_conduction_band_eV": 0.07}]}, "ground_state": {"method": "r²SCAN+rVV10", "program": "our DFT code", "energy_above_hull_meV_per_atom": 2, "magnetic_order": "none"}, "notes_on_the_results": {"notes": ["VASP then ran DD-RSH-CAM on three of the defect's structures and on the perfect cell, with the atoms held. Those are the states that were stable in r²SCAN or might become so, and the hybrid hasn't tested any other charge. The valence-band top is the perfect cell's highest level, moved by r²SCAN's step from its k-point to the true top, and the gap of 1.4 eV is DD-RSH-CAM's by our DFT code. These values leave out spin–orbit coupling, which narrows the ground state's gap by 0.19 eV. DD-RSH-CAM's share of exact exchange falls from 100% at short range to 10% at long range, which is the inverse of the crystal's electronic permittivity, and is half way between at 0.4 Å.", "As the Fermi level rises through the gap, the defect's charge goes from +1 to 0, then −1. (+1/0) lies 1.05 eV above the valence-band top and 0.36 eV below the conduction-band bottom. (0/−1) lies 1.34 eV above the valence-band top and 0.07 eV below the conduction-band bottom.", "Counting from the valence-band top, the study from r²SCAN+rVV10's energies, in HSE06's gap of 1.1 eV, has (+1/0) at 0.82 eV. That puts (+1/0) 0.31 eV below HSE06's conduction-band bottom.", "At a charge of +1, it has 4 Te at 2.80 Å, where In had 4 Te at 2.80 Å. At a charge of 0, with one unpaired electron and 84% of the atoms' spin on one Sn and four Te, it has 4 Te at 2.90 Å, where In had 4 Te at 2.80 Å. At a charge of −1, it has 4 Te at 3.01 to 3.04 Å, where In had 4 Te at 2.80 Å.", "The level (0/−1) lies so near the conduction-band bottom that the charge −1 may not be stable."]}, "run_times": {"this_property": ["Our DFT code, r²SCAN DFPT permittivity and Born charges with their ground state (8 atoms, 144 k-points, further k-points of its own for the field's response): 73 s on 16 vCPUs (AMD EPYC).", "Our DFT code, RPA@r²SCAN dielectric matrix at one q-point with its ground state (8 atoms, 4 k-points, 1,060 empty bands, 150 eV screening cutoff): 29 s on 16 vCPUs (AMD EPYC).", "Our DFT code, DD-RSH-CAM single point (8 atoms, 75 k-points): 97 s on 16 vCPUs (AMD EPYC).", "Our DFT code, r²SCAN single point, 2 runs (8 atoms): 10 s (36 k-points) and 18 s (144 k-points) on 4 vCPUs (AMD EPYC).", "Our DFT code, r²SCAN single point with band energies, 3 runs (8 atoms): from 9 s (75 k-points, bands at 4 k-points) to 27 s (5×5×5 k-mesh, bands at 80 k-points) on 4 vCPUs (AMD EPYC), summing to 49 s.", "Our DFT code, HSE06 single point, 2 runs (8 atoms, 75 k-points): 35 to 38 s each on 16 vCPUs (AMD EPYC).", "Our DFT code, r²SCAN DFPT Γ-point phonons, permittivity and Born charges with their ground state (8 atoms, 144 k-points, further k-points of its own for the field's response): 1.9 min on 16 vCPUs (AMD EPYC).", "pydefect, finite-size charge corrections, 18 runs: 2 to 3 s each on 4 vCPUs (AMD EPYC), summing to 47 s.", "Its runs, timed or not, include those on the perfect crystal, and the semilocal search for the defect's structures."]}}